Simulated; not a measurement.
{"formula": "Be", "space_group": "P6_3/mmc", "property": "relaxed structure and ground state", "method": {"name": "r²SCAN", "program": "VASP 6.6.1", "in_general": "The crystal is relaxed with density functional theory in VASP, a plane-wave PAW code, using r²SCAN, a meta-GGA functional, with spin. DFT starts from a learned potential's guess (PET-MAD or PET-OMat) where that lies near the starting structure, and from the starting structure too where the guess goes far. A few collinear magnetic orders are tried wherever a moment survives, and the relaxation keeps the starting symmetry unless such an order lowers it. All this is at 0 K, for perfectly ordered crystals, without zero-point energy, spin–orbit coupling, a Hubbard U or long-range dispersion forces. VASP gives the energies, forces and stresses, and our own optimiser moves the atoms and the cell, with the stress corrected for the finite cutoff."}, "structure": {"cell": {"a": 2.265, "c": 3.565}, "sites": [["Be", "2c", "1/3", "2/3", 0.25]], "relaxed_in": "r²SCAN", "starting_structure": "a measured one from the Crystallography Open Database", "before_relaxation": {"space_group": "P6_3/mmc", "cell": {"a": 2.285, "c": 3.584}, "sites": [["Be", "2c", "1/3", "2/3", 0.25]]}}, "values": {"volume_Å3_per_atom": 7.92, "density_g_per_cm3": 1.89, "formation_energy_eV_per_atom": -0.001, "cohesive_energy_eV_per_atom": 3.8, "band_gap_eV": 0.0, "magnetic_order": "none"}, "measured": ["Measured at an unlisted temperature: a = 2.285 Å and c = 3.584 Å (Acta Crystallographica, Section B 40, 169, 1984; COD 9017314). The relaxed volume is 2.3% smaller."], "notes_on_the_results": {"notes": ["Relaxed Be: space group P6_3/mmc, 2 atoms in the primitive cell, 7.92 Å³ per atom, 1.89 g/cm³", "Neighbours: Be has 12 Be (6 at 2.21 and 6 at 2.27 Å) [anticuboctahedron].", "Formation energy: −0.001 eV per atom, from hcp Be (space group P6_3/mmc).", "Magnetism: no moments survive from a start with parallel spins.", "Band gap (r²SCAN): none, so it is a metal. The density of states at the Fermi level, averaged over about 0.1 eV, is 0.06 per eV per atom."]}, "run_times": {"this_calculation": ["VASP, r²SCAN single point (2 atoms, 320 k-points, spin-polarised, light settings): 8 s on 4 vCPUs (AMD EPYC).", "The learned potential PET-OMat, finite-difference Hessian to precondition DFT's relaxation, 2 runs (2 atoms): 7 to 8 s each on 4 vCPUs (Intel Xeon).", "VASP, r²SCAN relaxation, 2 runs (2 atoms, 3 steps): 22 s (3,564 k-points) and 40 s (7,935 k-points) on 4 vCPUs (AMD EPYC).", "VASP, r²SCAN single point with band energies (2 atoms, 3,179 k-points, bands at 472 k-points): 23 s on 4 vCPUs (AMD EPYC).", "Together these used 7.2 vCPU-minutes."]}}